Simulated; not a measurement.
{"film": "amorphous In–Ga–Zn oxide (In:Ga:Zn = 1:2:1)", "defect": "one added H", "series": "Added H atoms in amorphous In–Ga–Zn oxide (In:Ga:Zn = 1:2:1), from site to site", "method": "Plane-wave PAW DFT in our DFT code, at the one k-point (¼, ¼, ¼) and at the film's own fixed lattice. r²SCAN found the structures, with the middle of a smooth cutoff at 330 eV in the searches and then at 540 eV. HSE06, DD-PBE0 and HISS are single points at those structures, at 510 eV. DD-PBE0 has 1/ε∞ = 0.287 of exact exchange, by the film's calculated ε∞, and HISS is a double range-separated hybrid. An even number of electrons was relaxed without spin, and then tested for a lower magnetic state in r²SCAN, but in the hybrids only at saddles with a narrow gap. \"HSE06, relaxed\" is no single point, but has each structure converged again in HSE06. At each charge DFT relaxed starting structures about the site, and for a full shell that stayed there a learned potential proposed more. The lowest form at the site was taken, which needn't be the lowest in the cell. Where hops were searched, it then settled, step by step, into any lower minimum that it reaches with its electrons kept, either over less than 0.2 eV or, if that minimum is no hop away, by a way no higher than its lowest hop. Values are for the settled form unless they say otherwise. H was searched throughout one sphere, of radius 3.5 Å about an O, so its forms lie at different places. At +1 it's a hydroxyl. At −1 it was searched as H⁻ on metal, and separately as a hydroxyl beside two electrons that metals trap within 4.2 Å of the H, and a level takes the lower of those in each method unless it says otherwise. That second search mostly began by drawing two metals together as the O between them made way. It had no learned potential, hops or settling, so how fast its form arises is unknown, and charge 0 wasn't started from it. A hop moves an O or H by over 1.5 Å to another site, or changes what an H is bonded to. It keeps any trapped electrons at every minimum and saddle on its way, and in r²SCAN has a barrier back of at least 0.15 eV. Its barrier is r²SCAN's highest saddle over the start, with no zero-point energy or correction for images. Where it has several, those within 0.1 eV of that one were tested too, and some lower ones, as where its prefactor is large. Its rate adds the waiting time over any of them that lengthens the wait by a quarter or more in some method. An untested one may still be the slowest. A rate is along that one way, and counts no time in any minimum but the start. A hop's end may fall further. A single hop may be undone, so these aren't the activation energies of diffusion. Climbing-image nudged elastic bands (NEBs) ran towards the likeliest neighbouring minima. A saddle was sought at each hump, and any that converged was relaxed down both sides, until saddles, or NEBs with no hump, joined the two ends, or a few rounds had run. The lowest hops found are given, with each sort of end in turn. Rates are from harmonic transition-state theory with quantum modes and no thermal expansion, times Skodje and Truhlar's tunnelling factor for a parabolic barrier. A prefactor is one saddle's rate divided by exp(−barrier/kT), so it includes the zero-point energy, which the barrier leaves out. Every method's rate has r²SCAN's prefactor, in which any other mode within 15 cm⁻¹ of zero counts as 15. The modes are the whole cell's, at the lower cutoff. Structures and charges are r²SCAN's. In, Ga and Zn count as bonded to O within 2.65, 2.35 and 2.5 Å, and to H within 2.45, 2.2 and 2.25. A bond to O is broken or made if it passes that by 0.15 Å on both sides. Coordinates are in Å from the O, the vacant site, the H or the middle of two H.", "film's_making": "The film is modelled by 8 cubic, periodic and stoichiometric cells of 171 atoms, with no surface and no hydrogen of their own. A learned potential cooled each from a melt, at 10 K/ps from 1,900 to 700 K, at no pressure. r²SCAN relaxed the cells to zero pressure, though a cube keeps a shear stress of about 1 GPa, and aged them: it put a vacancy (neutral, and +2) or a proton at each O, or a hydride beside each metal atom, relaxed, undid that and relaxed again, and kept any form that was over 0.04 eV lower with no O–O or metal–metal bond. A wider search can still find lower ones. A sputtered or ALD film isn't made so, and its structure may differ.", "known_errors": "At 34 sites r²SCAN's search was repeated with twice the effort and another seed. Of their 50 lowest barriers, 37 stayed within 0.05 eV. The rest moved by a median of 24%, and three several-fold, mostly as the defect began in another form. At the full cutoff and with opposite finite differences, 12 hops' r²SCAN prefactors moved by 0.08 of a decade (root mean square; 20%), but the harmonic approximation itself wasn't tested. Converged again in cells eight times as large, in r²SCAN at the lower cutoff, 61 barriers moved by 0.10 eV (root mean square; 12% of their mean), and most where the defect rearranges the film widely. Nine more had saddles whose filled level lay over r²SCAN's conduction edge or within 0.3 eV of it, and at least four of those ionised. Even with their electrons kept at the defect, the nine fell by 25% on average (17% in HSE06 at those structures), and two by over 75%. At the same structures, 31 r²SCAN barriers differed in VASP by 0.05 eV (root mean square; 6%). Against the RPA at the same structures, 36 barriers of defects with H were on average 12% lower in r²SCAN, and 7 to 8% in HSE06 and DD-PBE0, while HISS's scattered by 12%. For 24 of bare vacancies, the root mean square difference was 5% in HSE06 and DD-PBE0, 10% in r²SCAN and 14% in HISS. ", "lab_check": "We found no measurement of single hops in a film, or of H⁻'s, so only H⁺'s long-range diffusion was tested. For H⁺ in crystalline In₂O₃, HSE06's diffusivity at 450 °C was 6 times the measured one, within our bar of 30 times, but its activation energy was 44% (0.21 eV) too high, which misses our bar of 25%. In amorphous InGaZnO₄, HSE06's diffusivity (a geometric mean of eight cells) was off from four measured ones by a factor of 12 (from the logarithms' root mean square), within the bar of 30, being about 12 times too low at 100 °C and 19 times too high at 400. Its activation energy was 54% (0.44 eV) over the slope through those four, which misses the bar of 25%, and the other methods' were 46 to 68% over. The search was widened after the first comparison, in which HSE06 had a factor of 14 and 61%. The four are from one study, by way of a later paper's figure, of films rich in H whose ratio we took to be 1:1:1, and don't lie on one line: deuterium's slope up to 200 °C is 0.89 eV, and H's from 300 °C is 1.29. In crystalline ZnO, where we set no bar as measured slopes disagree, HSE06's diffusivity at 300 °C was about 85 times two measured ones, which traps may lower. Models of films' anneals and transistors' drift that were built on like calculations have missed their tests against measurements.", "cell": {"atoms": "In18 Ga36 Zn18 O99", "side_Å": 12.93, "film's_density_g/cm³": 5.66}, "site": "cell 8, site 164, an O that was chosen at random, apart from its cell's others, but its defect then led to a lower form of the cell, in which it needn't be a typical one", "charges": [{"charge": "+1", "start": {"hydrogen_is": "a hydroxyl", "hydrogen": [{"nearest_O_Å": 0.994, "next_O_Å": 1.81, "between_those_O_Å": 2.74, "nearest_O's_metals": "Ga at 2.03 Å (5 O), Zn at 2.04 Å (4 O), In at 2.16 Å (6 O)", "Bader_charge_e": 0.64}]}, "search": "15 relaxations at neighbouring places, 27 NEBs and 32 saddles", "hops": [{"hop": "the proton moves to another O", "saddles_on_the_way": 1, "H_moves_Å": [0.95], "film's_change": {"furthest_move": "O by 0.34 Å", "bonds_broken": "1 Zn–O"}, "saddle": {"its_unstable_mode_moves_most": "H", "hydrogen": [{"nearest_O_Å": 1.211, "next_O_Å": 1.28, "between_those_O_Å": 2.46, "nearest_O's_metals": "Ga at 1.93 Å (5 O), Zn at 2.03 Å (5 O), Zn at 2.04 Å (4 O)", "Bader_charge_e": 0.63}], "atoms_within_3.5_Å_of_the_moving_H_xyz": "H 0.00 0.00 0.00; O -1.00 0.68 0.09; O 0.79 -0.99 -0.18; Zn -0.46 -2.07 -1.29; Zn -2.34 -0.75 0.64; Ga 0.64 -2.18 1.39; Zn -1.85 0.85 -1.75; O -1.18 -2.38 0.64; O 2.40 1.39 0.11; O -0.95 -0.71 -2.63; O 1.24 -0.89 2.52; Ga -1.71 2.38 0.66; In 2.75 -0.71 -1.00; Zn 2.58 0.34 1.71; O -3.15 -0.74 -1.16; O -0.41 2.85 1.97", "imaginary_wavenumber_cm⁻¹": 1029}, "end": {"hydrogen_is": "a hydroxyl", "hydrogen": [{"nearest_O_Å": 0.979, "next_O_Å": 2.06, "between_those_O_Å": 2.85, "nearest_O's_metals": "Ga at 1.97 Å (5 O), Zn at 2.06 Å (4 O), Zn at 2.09 Å (5 O)", "Bader_charge_e": 0.63}]}, "end_over_the_start_eV": {"r²SCAN": 0.04, "HSE06": 0.06, "DD-PBE0": 0.06, "HISS": 0.06, "HSE06, relaxed": 0.07}, "barrier_eV": {"r²SCAN": 0.26, "HSE06": 0.32, "DD-PBE0": 0.36, "HISS": 0.44, "HSE06, relaxed": 0.33}, "barrier's_range_across_methods": {"eV": 0.18, "percent_of_their_mean": 52}, "zero-point_change_eV": -0.16, "rates": {"100 °C": {"prefactor_THz": 1600.0, "log10_of_the_rate_per_second": {"r²SCAN": 11.7, "HSE06": 10.8, "DD-PBE0": 10.4, "HISS": 9.2, "HSE06, relaxed": 10.7}, "range_in_decades": 2.4, "H's_rate_over_D's": 4.1}, "250 °C": {"prefactor_THz": 430.0, "log10_of_the_rate_per_second": {"r²SCAN": 12.1, "HSE06": 11.5, "DD-PBE0": 11.2, "HISS": 10.4, "HSE06, relaxed": 11.4}, "range_in_decades": 1.7, "H's_rate_over_D's": 2.8}, "400 °C": {"prefactor_THz": 220.0, "log10_of_the_rate_per_second": {"HSE06": 11.9, "DD-PBE0": 11.7, "HISS": 11.0, "HSE06, relaxed": 11.9}, "range_in_decades": 0.9, "H's_rate_over_D's": 2.3}}, "notes": ["No rate is given where the highest saddle counted, with its zero-point energy, is under 2kT, or where it would pass kT/h, as the theory then fails."]}, {"hop": "the proton moves to another O", "saddles_on_the_way": 3, "H_moves_Å": [4.41], "film's_change": {"furthest_move": "O by 1.10 Å", "move_over_0.5_Å": "2 O and 2 Zn", "bonds_broken": "1 Zn–O", "bonds_made": "1 Zn–O"}, "saddle": {"its_unstable_mode_moves_most": "H", "hydrogen": [{"nearest_O_Å": 1.227, "next_O_Å": 1.24, "between_those_O_Å": 2.41, "nearest_O's_metals": "Ga at 1.94 Å (5 O), In at 2.16 Å (6 O), Zn at 2.18 Å (5 O)", "Bader_charge_e": 0.61}], "atoms_within_3.5_Å_of_the_moving_H_xyz": "H 0.00 0.00 0.00; O 0.43 0.92 0.70; O -0.86 -0.61 -0.66; Zn -1.66 1.09 0.10; Zn 2.11 -1.16 0.54; Ga 0.14 0.63 2.60; Ga -1.94 -2.01 -0.06; O 1.94 -1.49 -1.43; O -1.80 0.76 2.06; Zn -0.63 -1.17 -2.58; O 1.64 -0.58 2.49; In 2.12 2.19 0.28; O -1.58 2.43 -1.36; O -1.64 -2.17 1.74; O 1.37 2.46 -1.61; O 3.22 0.43 -0.20; Ga -0.22 2.22 -2.57; O -0.14 0.58 -3.39", "imaginary_wavenumber_cm⁻¹": 1078}, "end": {"hydrogen_is": "a hydroxyl", "hydrogen": [{"nearest_O_Å": 0.997, "next_O_Å": 1.75, "between_those_O_Å": 2.73, "nearest_O's_metals": "Ga at 1.89 Å (4 O), Zn at 2.04 Å (4 O), Zn at 2.06 Å (4 O)", "Bader_charge_e": 0.63}]}, "end_over_the_start_eV": {"r²SCAN": 0.37, "HSE06": 0.35, "DD-PBE0": 0.34, "HISS": 0.31, "HSE06, relaxed": 0.35}, "barrier_eV": {"r²SCAN": 1.19, "HSE06": 1.21, "DD-PBE0": 1.22, "HISS": 1.29, "HSE06, relaxed": 1.21}, "barrier's_range_across_methods": {"eV": 0.1, "percent_of_their_mean": 8}, "zero-point_change_eV": -0.12, "rates": {"100 °C": {"prefactor_THz": 750.0, "log10_of_the_rate_per_second": {"r²SCAN": -1.2, "HSE06": -1.4, "DD-PBE0": -1.7, "HISS": -2.5, "HSE06, relaxed": -1.5}, "range_in_decades": 1.3, "H's_rate_over_D's": 5.3}, "250 °C": {"prefactor_THz": 200.0, "log10_of_the_rate_per_second": {"r²SCAN": 2.8, "HSE06": 2.7, "DD-PBE0": 2.5, "HISS": 1.9, "HSE06, relaxed": 2.6}, "range_in_decades": 0.9, "H's_rate_over_D's": 3.1}, "400 °C": {"prefactor_THz": 110.0, "log10_of_the_rate_per_second": {"r²SCAN": 5.1, "HSE06": 5.0, "DD-PBE0": 4.9, "HISS": 4.4, "HSE06, relaxed": 5.0}, "range_in_decades": 0.7, "H's_rate_over_D's": 2.4}}}, {"hop": "the proton moves to another O", "saddles_on_the_way": 4, "H_moves_Å": [4.08], "film's_change": {"furthest_move": "Zn by 1.56 Å", "move_over_0.5_Å": "2 Zn and 3 O", "bonds_broken": "3 Zn–O", "bonds_made": "1 Ga–O and 2 Zn–O"}, "saddle": {"its_unstable_mode_moves_most": "H", "hydrogen": [{"nearest_O_Å": 1.211, "next_O_Å": 1.24, "between_those_O_Å": 2.32, "nearest_O's_metals": "Ga at 1.90 Å (4 O), Ga at 2.06 Å (5 O), In at 2.18 Å (6 O)", "Bader_charge_e": 0.61}], "atoms_within_3.5_Å_of_the_moving_H_xyz": "H 0.00 0.00 0.00; O 0.26 -0.58 1.03; O -0.62 0.97 -0.45; Ga -1.27 0.75 1.37; Ga 1.97 0.11 1.52; In 0.96 2.19 -1.18; O 1.91 1.82 0.72; O 2.04 0.53 -1.75; Zn -2.32 0.88 -1.37; In -0.84 -2.42 1.43; Zn -0.76 -2.16 -2.12; O -0.18 -3.11 -0.52; O -3.04 0.76 0.54; O -1.97 -0.74 2.40; O 3.01 -1.01 0.51; O -0.65 2.12 2.34; O -2.24 -0.89 -2.20", "imaginary_wavenumber_cm⁻¹": 1052}, "end": {"hydrogen_is": "a hydroxyl", "hydrogen": [{"nearest_O_Å": 0.975, "next_O_Å": 2.36, "between_those_O_Å": 2.83, "nearest_O's_metals": "Ga at 1.96 Å (4 O), Ga at 2.11 Å (5 O), In at 2.27 Å (6 O)", "Bader_charge_e": 0.61}]}, "end_over_the_start_eV": {"r²SCAN": 0.8, "HSE06": 0.76, "DD-PBE0": 0.71, "HISS": 0.59, "HSE06, relaxed": 0.76}, "barrier_eV": {"r²SCAN": 1.21, "HSE06": 1.17, "DD-PBE0": 1.15, "HISS": 1.09, "HSE06, relaxed": 1.18}, "barrier's_range_across_methods": {"eV": 0.12, "percent_of_their_mean": 11}, "zero-point_change_eV": -0.05, "other_saddles_that_slow_it": [{"over_r²SCAN's_highest_eV": {"r²SCAN": -0.16, "HSE06": -0.12, "DD-PBE0": -0.09, "HISS": -0.02}, "imaginary_wavenumber_cm⁻¹": 48, "zero-point_change_eV": 0.01, "prefactor_THz": {"100 °C": 3.2, "250 °C": 3.7, "400 °C": 4.1}}], "rates": {"100 °C": {"prefactor_THz": 62.0, "log10_of_the_rate_per_second": {"r²SCAN": -2.7, "HSE06": -2.2, "DD-PBE0": -2.0, "HISS": -2.0, "HSE06, relaxed": -2.3}, "range_in_decades": 0.7, "H's_rate_over_D's": 4.5}, "250 °C": {"prefactor_THz": 24.0, "log10_of_the_rate_per_second": {"r²SCAN": 1.6, "HSE06": 1.9, "DD-PBE0": 2.1, "HISS": 2.2, "HSE06, relaxed": 1.9}, "range_in_decades": 0.6, "H's_rate_over_D's": 2.6}, "400 °C": {"prefactor_THz": 15.0, "log10_of_the_rate_per_second": {"r²SCAN": 4.0, "HSE06": 4.2, "DD-PBE0": 4.3, "HISS": 4.5, "HSE06, relaxed": 4.2}, "range_in_decades": 0.5, "H's_rate_over_D's": 2.0}}, "notes": ["Its rates, and H's over D's (in r²SCAN), count the other saddle given too, while the barrier and the prefactor beside them are those of r²SCAN's highest alone. A height over it is from single points at both saddles, as the search left them, with spin tested only at a narrow gap. Relaxed HSE06 takes HSE06's."]}]}, {"charge": "−1", "start": {"hydrogen_is": "H on metal", "hydrogen": [{"nearest_O_Å": 2.62, "its_metals": "Zn at 1.60 Å (3 O), Zn at 1.77 Å (3 O)", "Bader_charge_e": -0.44}]}, "search": "22 relaxations at neighbouring places, 18 NEBs and 19 saddles", "ionising": "It can give electrons to the conduction band, as it becomes a hydroxyl. In r²SCAN the lowest such way found has its top 1.25 eV over the start. That is only an upper bound, and has no rate, since the band lies well over its true edge at this k-point. That way is lower than any hop that was found at this charge, so in r²SCAN it would probably ionise first.", "hops": [{"hop": "H moves among the metals", "saddles_on_the_way": 1, "H_moves_Å": [4.17], "film's_change": {"furthest_move": "Zn by 0.76 Å", "move_over_0.5_Å": "3 Zn and 3 O", "bonds_broken": "3 Ga–O and 1 Zn–O", "bonds_made": "1 In–O and 2 Zn–O"}, "saddle": {"its_unstable_mode_moves_most": "H", "hydrogen": [{"nearest_O_Å": 2.407, "its_metals": "Zn at 1.65 Å (4 O), In at 2.30 Å (5 O)", "Bader_charge_e": -0.41}], "atoms_within_3.5_Å_of_the_moving_H_xyz": "H 0.00 0.00 0.00; Zn -1.44 -0.69 0.42; In -0.24 1.67 1.56; O -0.24 -2.34 -0.51; O -0.47 -0.37 2.38; Zn 0.74 -1.84 1.49; O -0.01 2.50 -0.31; O -2.26 1.13 0.80; O 0.79 -0.29 -2.57; Ga 0.00 -1.89 -2.30; Zn 2.46 -0.08 -1.73; O 2.77 1.33 -0.51; In -2.09 2.44 -0.91", "imaginary_wavenumber_cm⁻¹": 198}, "end": {"hydrogen_is": "H on metal", "hydrogen": [{"nearest_O_Å": 2.481, "its_metals": "Zn at 1.58 Å (4 O), In at 2.42 Å (6 O)", "Bader_charge_e": -0.44}]}, "end_over_the_start_eV": {"r²SCAN": 0.77, "HSE06": 0.75, "DD-PBE0": 0.74, "HISS": 0.7, "HSE06, relaxed": 0.76}, "barrier_eV": {"r²SCAN": 1.53, "HSE06": 1.56, "DD-PBE0": 1.58, "HISS": 1.7, "HSE06, relaxed": 1.55}, "barrier's_range_across_methods": {"eV": 0.17, "percent_of_their_mean": 11}, "zero-point_change_eV": -0.03, "rates": {"100 °C": {"prefactor_THz": 8.5, "log10_of_the_rate_per_second": {"r²SCAN": -7.8, "HSE06": -8.2, "DD-PBE0": -8.4, "HISS": -10.1, "HSE06, relaxed": -8.0}, "range_in_decades": 2.3, "H's_rate_over_D's": 1.3}, "250 °C": {"prefactor_THz": 6.8, "log10_of_the_rate_per_second": {"r²SCAN": -2.0, "HSE06": -2.2, "DD-PBE0": -2.4, "HISS": -3.6, "HSE06, relaxed": -2.1}, "range_in_decades": 1.6, "H's_rate_over_D's": 1.2}, "400 °C": {"prefactor_THz": 6.2, "log10_of_the_rate_per_second": {"r²SCAN": 1.3, "HSE06": 1.1, "DD-PBE0": 1.0, "HISS": 0.0, "HSE06, relaxed": 1.2}, "range_in_decades": 1.3, "H's_rate_over_D's": 1.2}}}, {"hop": "from H on metal to a hydroxyl", "saddles_on_the_way": 1, "H_moves_Å": [2.44], "film's_change": {"furthest_move": "Zn by 1.11 Å", "move_over_0.5_Å": "2 Zn", "bonds_broken": "1 Ga–O and 2 Zn–O", "bonds_made": "1 Zn–O"}, "saddle": {"its_unstable_mode_moves_most": "H", "hydrogen": [{"nearest_O_Å": 1.333, "next_O_Å": 2.47, "between_those_O_Å": 2.99, "nearest_O's_metals": "Ga at 1.86 Å (4 O), Zn at 1.97 Å (4 O), Ga at 2.08 Å (5 O)", "its_metals": "Zn at 1.65 Å (2 O), Zn at 2.18 Å (3 O)", "Bader_charge_e": 0.13}], "atoms_within_3.5_Å_of_the_moving_H_xyz": "H 0.00 0.00 0.00; O -0.08 -1.33 0.04; Zn -0.79 1.01 1.03; Zn 0.05 1.78 -1.26; Ga 1.28 -1.52 -1.20; O 1.60 0.25 -1.87; O -2.49 0.05 -1.02; Ga -2.11 -1.65 -0.28; O -0.41 0.41 2.85; Zn 0.23 -2.63 1.49; O 2.79 -1.19 -0.13; O -2.36 -1.33 1.57; Ga 3.27 0.47 -0.79", "imaginary_wavenumber_cm⁻¹": 1214}, "end": {"hydrogen_is": "a hydroxyl", "hydrogen": [{"nearest_O_Å": 0.979, "next_O_Å": 2.19, "between_those_O_Å": 3.02, "nearest_O's_metals": "Ga at 1.91 Å (4 O), Zn at 1.98 Å (4 O), Ga at 2.23 Å (5 O)", "Bader_charge_e": 0.57}], "trapped_electrons": {"of_the_highest_filled_level": "Zn with 2 O has 26% (and gains 0.78 e), Zn with 3 O has 19% (and gains 0.41 e)", "closest_of_those_metals": "Zn–Zn at 2.36 Å, against 4.08 in the perfect film"}}, "end_over_the_start_eV": {"r²SCAN": 1.5, "HSE06": 1.48, "DD-PBE0": 1.52, "HISS": 1.64, "HSE06, relaxed": 1.48}, "barrier_eV": {"r²SCAN": 2.0, "HSE06": 2.08, "DD-PBE0": 2.14, "HISS": 2.3, "HSE06, relaxed": 2.07}, "barrier's_range_across_methods": {"eV": 0.3, "percent_of_their_mean": 14}, "zero-point_change_eV": -0.05, "rates": {"100 °C": {"prefactor_THz": 40.0, "log10_of_the_rate_per_second": {"r²SCAN": -13.4, "HSE06": -14.4, "DD-PBE0": -15.3, "HISS": -17.4, "HSE06, relaxed": -14.3}, "range_in_decades": 4.0, "H's_rate_over_D's": 3.1}, "250 °C": {"prefactor_THz": 17.0, "log10_of_the_rate_per_second": {"r²SCAN": -6.0, "HSE06": -6.8, "DD-PBE0": -7.4, "HISS": -8.9, "HSE06, relaxed": -6.7}, "range_in_decades": 2.9, "H's_rate_over_D's": 2.0}, "400 °C": {"prefactor_THz": 12.0, "log10_of_the_rate_per_second": {"r²SCAN": -1.9, "HSE06": -2.4, "DD-PBE0": -2.9, "HISS": -4.1, "HSE06, relaxed": -2.4}, "range_in_decades": 2.2, "H's_rate_over_D's": 1.7}}}]}], "note_on_the_runs": "A run of rough relaxations has up to four, with the time of all and the steps of the longest.", "run_times": ["rough r²SCAN relaxations of a search, in our DFT code, 10 runs (172 atoms): 131 to 620 s each on 8 vCPUs (AMD EPYC).", "rough r²SCAN bands, with their saddles and descents, in our DFT code, 45 runs (172 atoms): 107 to 3,017 s each on 8 vCPUs (AMD EPYC, Intel Xeon).", "r²SCAN saddle search and single point, in our DFT code, 6 runs (172 atoms): 290 to 350 s each on 8 vCPUs (AMD EPYC).", "single points in HSE06, DD-PBE0, HISS, with the search for lower states, in our DFT code, 10 runs (172 atoms): 37 to 60 s each on one H200.", "HSE06 saddle search and single point, in our DFT code, 5 runs (172 atoms): 32 to 51 s each on one H200.", "r²SCAN relaxation and single point, in our DFT code, 5 runs (172 atoms): 202 to 286 s each on 8 vCPUs (AMD EPYC).", "HSE06 relaxation and single point, in our DFT code, 5 runs (172 atoms): 21 to 33 s each on one H200.", "the whole cell's rough r²SCAN force constants, by finite differences, in our DFT code, 7 runs (172 atoms): 167 to 221 s each on one H200.", "the whole cell's rough r²SCAN force constants, by finite differences, in our DFT code (172 atoms): 224 s on one H100.", "single points in r²SCAN, HSE06, DD-PBE0, HISS, with the search for lower states, in our DFT code, 2 runs (172 atoms): 43 to 49 s each on one H100."]}